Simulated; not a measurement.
{"formula": "NaMgIn2Br5", "space_group": "Cmc2_1", "property": "relaxed structure and formation energy", "method": {"name": "r²SCAN+rVV10", "program": "dft"}, "notes": ["A learned potential took the relaxation's first steps, and DFT finished it. No distortion of lower symmetry was looked for, except any that an order of spins or orbitals brings, so the crystal may be unstable against one.", "The hull is built from a list of measured and predicted phases of these elements, in the same method. Most of those were relaxed by a learned potential and then loosely by DFT, which in a few left the potential's cell as it was.", "A label such as In1 counts that element's sites, in the structure's order.", "The formation energy is relative to bcc Na, hcp Mg, fcc In and solid Br₂.", "Our list of phases has no other structure of this formula, so none was compared.", "The gap of a halide in r²SCAN+rVV10 is typically 25 to 35% too narrow, by our tests."], "structure": {"cell": {"a": 4.014, "b": 18.106, "c": 14.964}, "sites": [["Na", "4a", 0, 0.0304, 0], ["Mg", "4a", 0, 0.2836, 0.4309], ["In", "4a", 0, 0.3588, 0.1574], ["In", "4a", 0, 0.4101, 0.7921], ["Br", "4a", 0, 0.0102, 0.6763], ["Br", "4a", 0, 0.1362, 0.4621], ["Br", "4a", 0, 0.1912, 0.0481], ["Br", "4a", 0, 0.2332, 0.8088], ["Br", "4a", 0, 0.4282, 0.3835]], "relaxed_in": "r²SCAN+rVV10", "before_relaxation": {"source": "a calculated one from the Alexandria database", "space_group": "Cmc2_1", "cell": {"a": 4.132, "b": 18.436, "c": 15.491}, "sites": [["Na", "4a", 0, 0.0425, 0], ["Mg", "4a", 0, 0.2768, 0.4239], ["In", "4a", 0, 0.3645, 0.1608], ["In", "4a", 0, 0.4129, 0.8007], ["Br", "4a", 0, 0.007, 0.6711], ["Br", "4a", 0, 0.1319, 0.456], ["Br", "4a", 0, 0.2017, 0.0366], ["Br", "4a", 0, 0.2389, 0.8035], ["Br", "4a", 0, 0.4204, 0.3838]]}}, "values": {"formation_energy_eV_per_atom": -1.232, "energy_above_hull_meV_per_atom": 67, "cohesive_energy_eV_per_atom": 2.97, "band_gap_eV": 1.99, "gap_is_direct": false, "least_direct_gap_eV": 2.29, "density_g_per_cm3": 4.13, "volume_Å3_per_atom": 30.21, "magnetic_order": "none", "dimensions_of_bonding": 3, "is_polar": true, "nearest_neighbours_Å": {"Mg–Br": 2.7, "Na–Br": 2.74, "In–Br": 3.12}, "neighbours": {"Na": "5 Br at 2.74 to 3.07 Å", "Mg": "6 Br (2 at 2.70, 2 at 2.71 and 2 at 2.73 Å) [MgBr₆ octahedron, angles 85 to 96°]", "In1": "8 Br at 3.12 to 3.61 Å", "In2": "6 Br (3 at 3.21, 1 at 3.23 and 2 at 3.35 Å)", "Br1": "1 Na at 2.74 Å and 4 In (2 at 3.12 and 2 at 3.21 Å)", "Br2": "1 Mg at 2.71 Å, 1 Na at 3.07 Å and 4 In (2 at 3.35 and 2 at 3.55 Å)", "Br3": "2 Mg at 2.70 Å (96° apart), 1 Na at 3.00 Å and 1 In at 3.45 Å", "Br4": "2 Mg at 2.73 Å (95° apart) and 3 In (1 at 3.21 and 2 at 3.45 Å)", "Br5": "1 Mg at 2.71 Å, 2 Na at 2.76 Å and 2 In at 3.23 and 3.61 Å"}, "lowest_mixture_of_other_formulas": [{"formula": "InBr", "space_group": "Cmcm", "share_of_atoms": 0.444, "formation_energy_eV_per_atom": -0.741, "structure_is_from": "the Materials Project"}, {"formula": "MgBr2", "space_group": "P-3m1", "share_of_atoms": 0.333, "formation_energy_eV_per_atom": -1.71, "structure_is_from": "the Materials Project"}, {"formula": "NaBr", "space_group": "Fm-3m", "share_of_atoms": 0.222, "formation_energy_eV_per_atom": -1.8, "structure_is_from": "the Materials Project"}], "energy_above_that_mixture_meV_per_atom": 67}, "notes_on_the_results": {"notes": ["Through its 5 Br, Na shares edges with 2 Mg and 4 In, and corners with 2 Na (Na–Br–Na 93°), 1 Mg and 5 In. Through its 6 Br, Mg shares a face with 1 In, edges with 2 Na, 2 Mg and 4 In, and corners with 1 Na and 3 In. Through its 8 Br, In1 shares faces with 1 Mg and 3 In, edges with 2 Na, 2 Mg and 1 In, and corners with 3 Na, 2 Mg and 6 In. Through its 6 Br, In2 shares a face with 1 In, edges with 2 Na, 2 Mg and 3 In, and corners with 2 Na, 1 Mg and 6 In (In–Br–In 115 to 166°).", "No moments survive from a start with parallel spins.", "The band gap is indirect, from Γ to a point near k = (0.49, 0.04, 0). The least direct gap lies at a point near k = (0.5, 0, 0). Here k is in the reciprocal axes of the conventional cell."], "on_the_method": {"known_error": "On compounds with a large volume per atom in our tests, it missed measured formation enthalpies by 0.06 eV per atom and volumes by 1.7% on average. Its competing phases and elements may have used any of our builds. Put on one zero, their energies agreed within 0.13 meV per atom in nine of ten, but about one magnetic run in fifty ended in another state."}}, "run_times": {"relaxation_and_ground_state": ["The learned potential PET-MAD, first guess at the structure, which DFT may not use (18 atoms): 12 s on 4 vCPUs (AMD EPYC).", "r²SCAN+rVV10 single point (18 atoms, 20 k-points, spin-polarised): 48 s on 4 vCPUs (Intel Xeon).", "r²SCAN+rVV10 relaxation, 2 runs (18 atoms): 20 s (80 k-points, 2 steps) and 31 s (20 k-points, 9 steps) on 16 vCPUs (Intel Xeon).", "r²SCAN+rVV10 single point with band energies, 3 runs (18 atoms, 20 k-points): from 10 s (bands at 14 k-points) to 28 s (bands at 55 k-points) on 16 vCPUs (Intel Xeon), summing to 55 s.", "Together these used 32 vCPU-minutes."]}}